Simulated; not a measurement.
{"material": "amorphous SiO₂/largely crystalline HfO₂ with an oxide layer of Lu", "family": "dipole layers between amorphous silica and largely crystalline hafnia", "design": {"dopant": "Lu", "codopant": null, "share": 50}, "added_cations_1e14_per_cm2": {"Lu": 7.26}, "method": "Learned potentials made this structure. NEP89 quenched the two films, and PET-MAD relaxed them, and then, with every mass set to 25 u, melted the middle of the stack at 5000 K, held it at 3200 K for 4.5 ps, cooled it to 1400 K in 9 ps and then to 100 K, and relaxed it. r²SCAN at 500 eV (PAW, Γ point, dipole correction) then relaxed it for up to 12 steps, towards 0.12 eV/Å. Atoms tagged 0 stayed where the potentials put them, and those tagged 2 moved as one body. The undoped stacks' and crystalline oxides' values were calculated beforehand in the DFT code, with the same PAW files. A threshold shift is the vacuum step of a blank, which is the same stack with a layer of HfO₂, less this stack's.", "check_against_measurements": "This method missed its check: for six elements, differences between mean shifts were 0.32 V off, where 0.25 was allowed and predicting no change gives 0.44. That supports a large change's direction, and not its size. The other quantities are unchecked. No measured shift was compared for Lu.", "limits": "There is no silicon channel, gate metal or fixed charge, and the layer was put at the interface by hand. The potentials have no explicit long-range electrostatics. PET-MAD's energies favour large dipoles more than r²SCAN's do, so it probably exaggerates differences between layers. The slab's free faces can set its gap. The melt's height is fixed by an assumed volume for each oxide, which the added thickness mostly repeats.", "note": "This is one small glass. Its step scatters from glass to glass by 0.6 to 1.2 V, depending on the layer, so only the mean of many is a prediction. A state's shares are as the DFT code divides it among the atoms, and another division would give other shares.", "zero_of_the_shifts": "The blank only adds HfO₂ to HfO₂, which should shift nothing, yet its vacuum step lies 0.26 ± 0.05 V from that of the stack with no layer, for an unknown cause. So the zero of these shifts is unsure by about that much, and those from the blank were mostly more negative than the measured ones. This layer's mean shift is negative from the blank and positive from the stack with no layer, so the calculation doesn't show which way it moves a threshold.", "threshold_shift_of_all_cells_V": {"mean": -0.252, "standard_error": 0.076, "cells": 128, "mean_from_the_stack_with_no_layer": 0.013}, "r2SCAN": {"vacuum_step_hafnia_less_silica_eV": -1.715, "slab_gap_eV": 3.752, "highest_filled_state_shares": {"Si": 0.04, "O": 0.91, "Hf": 0.0, "Lu": 0.05}, "lowest_empty_state_shares": {"Si": 0.0, "O": 0.41, "Hf": 0.59, "Lu": 0.0}, "threshold_shift_V": -0.126, "largest_force_left_eV_per_angstrom": 0.104, "dopants": {"Lu": {"effective_coordination_number": 5.1, "oxygen_bond_angstrom": 2.187, "share_of_its_oxygens_on_Si": 0.33, "share_of_its_oxygens_on_Hf": 0.67}}, "Si_O_Si_bridges": 41, "oxygens_on_one_Si": 14, "O_O_bonds": 0}, "structure_from_the_learned_potentials": {"cell_angstrom": [10.5, 10.5, 29.0], "elements": "Si O O O O Si Si O O O Si O Si O O Si Si O Si Si O O O O O O O Si O O Si O O O O O O O Si O Si Si O O Si O Si O O O O Si O O O O Si O O O Si O O Si O O Si O O Si Si Si O O O O Hf O O Hf Hf O O O O O Hf O O O O O Hf O O O Hf O O O O O O Hf O O Hf Hf Hf O O O O O Hf O O Hf Hf Hf O O Hf O O Hf O O O O Hf Hf O O Hf O Hf O Hf Hf O Hf Hf O Lu Lu O O O Lu O O O O O Lu O Lu Lu O Lu Lu O O", "tags": "11111010010010001101010101001101001111001001101010010010000111100101101111211121121112111212112221221111212212122111111222222121212211222212222211111111111111111111", "positions_angstrom": [[7.877, 3.14, 12.424], [8.924, 0.231, 18.121], [1.919, 10.186, 12.331], [8.363, 2.845, 10.915], [8.315, 6.922, 12.743], [1.683, 9.349, 5.837], [9.155, 6.86, 9.483], [3.358, 4.165, 8.433], [4.925, 0.256, 5.594], [8.314, 8.112, 10.064], [9.61, 0.079, 6.021], [5.833, 0.377, 8.061], [10.015, 1.377, 13.534], [0.012, 7.313, 8.713], [5.95, 8.423, 5.265], [5.747, 9.278, 8.331], [7.67, 1.852, 9.81], [4.492, 0.353, 12.294], [7.364, 8.308, 6.109], [6.984, 7.819, 12.637], [2.105, 6.207, 7.68], [0.445, 5.875, 12.678], [8.967, 1.576, 5.843], [8.446, 1.913, 13.392], [4.511, 8.769, 7.386], [5.55, 8.697, 9.792], [7.072, 8.589, 7.692], [4.584, 9.181, 5.792], [8.185, 0.312, 10.113], [0.029, 1.284, 11.993], [1.116, 0.447, 8.142], [0.533, 2.152, 14.484], [8.209, 4.13, 6.533], [3.106, 8.949, 5.114], [10.293, 4.856, 15.902], [2.074, 3.824, 12.66], [5.556, 6.017, 14.85], [7.561, 9.352, 12.207], [8.014, 2.541, 6.765], [8.266, 6.064, 8.434], [8.828, 5.391, 16.243], [0.682, 6.831, 7.309], [0.907, 7.991, 6.23], [10.084, 9.357, 11.387], [3.452, 9.658, 12.417], [1.533, 2.036, 8.127], [8.569, 9.477, 10.87], [8.243, 2.182, 8.337], [1.749, 5.285, 10.328], [2.145, 10.183, 7.149], [6.48, 2.259, 6.358], [0.746, 0.0, 11.287], [10.131, 0.107, 7.579], [10.202, 5.732, 6.653], [6.547, 8.364, 14.118], [7.892, 6.78, 5.94], [8.597, 5.654, 6.884], [3.987, 2.076, 7.167], [8.492, 9.428, 5.702], [9.393, 5.807, 10.666], [1.854, 5.25, 11.98], [3.951, 6.455, 9.65], [8.753, 4.424, 12.906], [5.31, 1.259, 6.798], [0.48, 10.253, 5.143], [3.382, 2.05, 9.842], [3.064, 2.584, 8.365], [1.149, 0.044, 9.727], [5.718, 7.212, 11.809], [2.675, 5.5, 9.0], [4.608, 7.618, 10.575], [9.376, 5.768, 12.268], [8.859, 8.29, 19.149], [6.132, 2.042, 10.078], [1.934, 9.264, 22.072], [6.97, 2.518, 19.68], [7.063, 3.795, 18.097], [3.66, 0.134, 20.305], [8.933, 9.264, 22.071], [5.287, 6.432, 19.526], [2.08, 6.282, 19.76], [3.685, 8.937, 23.885], [3.614, 7.463, 18.911], [7.584, 4.336, 16.045], [8.913, 2.895, 18.105], [1.93, 1.291, 21.871], [2.011, 1.394, 19.781], [0.149, 0.097, 20.256], [1.023, 7.546, 18.635], [5.434, 4.012, 22.071], [7.142, 10.483, 20.201], [8.934, 4.016, 22.074], [3.846, 6.894, 14.201], [5.543, 0.058, 18.109], [3.683, 1.245, 23.825], [0.182, 6.497, 23.836], [3.685, 10.376, 22.354], [7.153, 9.394, 16.245], [7.184, 6.496, 23.83], [1.935, 4.015, 22.069], [6.298, 3.272, 12.771], [3.769, 5.274, 20.299], [1.59, 0.507, 18.126], [5.29, 1.254, 19.708], [0.186, 3.686, 23.884], [5.405, 5.143, 18.054], [5.433, 7.791, 23.461], [0.183, 10.378, 22.355], [9.047, 1.588, 19.66], [7.182, 3.686, 23.886], [0.167, 5.427, 20.15], [0.183, 8.939, 23.884], [8.931, 1.292, 21.874], [3.071, 6.182, 12.537], [7.604, 10.224, 14.388], [1.424, 9.071, 16.51], [6.431, 7.642, 18.195], [7.317, 9.526, 18.42], [8.946, 6.449, 19.727], [8.933, 7.792, 23.462], [8.935, 6.543, 21.877], [3.685, 6.495, 23.833], [5.433, 2.54, 23.46], [5.431, 1.291, 21.874], [0.183, 1.245, 23.827], [2.5, 7.538, 17.036], [7.182, 8.937, 23.885], [2.187, 5.274, 18.022], [5.431, 6.539, 21.877], [1.63, 2.951, 16.807], [8.934, 2.54, 23.46], [1.933, 7.793, 23.465], [0.379, 2.632, 19.718], [7.193, 5.514, 20.119], [0.184, 5.13, 22.362], [5.435, 9.262, 22.069], [3.684, 5.129, 22.36], [7.184, 1.244, 23.832], [6.414, 7.368, 16.082], [7.184, 5.127, 22.359], [1.932, 6.543, 21.88], [1.934, 2.54, 23.457], [7.185, 10.378, 22.358], [3.683, 3.686, 23.885], [4.629, 2.193, 11.413], [1.466, 0.821, 16.031], [3.688, 8.858, 13.812], [5.722, 2.758, 17.092], [8.331, 6.844, 15.803], [3.663, 3.661, 17.376], [9.61, 0.003, 14.361], [6.268, 1.025, 14.806], [3.693, 2.458, 19.212], [3.476, 8.546, 11.22], [8.848, 5.47, 17.943], [4.88, 10.36, 16.052], [2.372, 6.373, 15.394], [5.814, 3.458, 14.968], [0.17, 9.439, 18.414], [3.39, 1.101, 15.72], [0.277, 4.019, 18.014], [1.638, 4.049, 14.814], [4.378, 8.098, 16.216], [3.792, 3.934, 15.243]]}, "structure_after_r2SCAN": {"cell_angstrom": [10.5, 10.5, 29.0], "elements": "Si O O O O Si Si O O O Si O Si O O Si Si O Si Si O O O O O O O Si O O Si O O O O O O O Si O Si Si O O Si O Si O O O O Si O O O O Si O O O Si O O Si O O Si O O Si Si Si O O O O Hf O O Hf Hf O O O O O Hf O O O O O Hf O O O Hf O O O O O O Hf O O Hf Hf Hf O O O O O Hf O O Hf Hf Hf O O Hf O O Hf O O O O Hf Hf O O Hf O Hf O Hf Hf O Hf Hf O Lu Lu O O O Lu O O O O O Lu O Lu Lu O Lu Lu O O", "tags": "11111010010010001101010101001101001111001001101010010010000111100101101111211121121112111212112221221111212212122111111222222121212211222212222211111111111111111111", "positions_angstrom": [[7.903, 3.022, 12.423], [8.873, -0.14, 17.966], [1.888, 10.03, 12.337], [8.393, 2.749, 10.916], [8.416, 6.844, 12.689], [1.683, 9.349, 5.837], [9.175, 6.817, 9.488], [3.358, 4.165, 8.433], [4.925, 0.256, 5.594], [8.275, 8.029, 10.068], [9.61, 0.079, 6.021], [5.833, 0.377, 8.061], [10.036, 1.221, 13.463], [0.012, 7.313, 8.713], [5.95, 8.423, 5.265], [5.747, 9.278, 8.331], [7.66, 1.796, 9.802], [4.407, 0.385, 12.328], [7.364, 8.308, 6.109], [7.038, 7.658, 12.54], [2.105, 6.207, 7.68], [0.504, 5.6, 12.672], [8.967, 1.576, 5.843], [8.506, 1.831, 13.409], [4.511, 8.769, 7.386], [5.561, 8.694, 9.789], [7.072, 8.589, 7.692], [4.584, 9.181, 5.792], [8.174, 0.241, 10.086], [0.001, 1.15, 11.908], [1.116, 0.447, 8.142], [0.655, 1.935, 14.334], [8.209, 4.13, 6.533], [3.106, 8.949, 5.114], [10.277, 4.434, 15.754], [2.325, 3.69, 12.542], [5.528, 5.77, 14.653], [7.582, 9.237, 12.2], [8.014, 2.541, 6.765], [8.266, 6.064, 8.434], [8.803, 4.949, 16.074], [0.682, 6.831, 7.309], [0.907, 7.991, 6.23], [10.093, 9.236, 11.31], [3.46, 9.618, 12.432], [1.533, 2.036, 8.127], [8.565, 9.405, 10.838], [8.243, 2.182, 8.337], [1.733, 5.217, 10.289], [2.145, 10.183, 7.149], [6.48, 2.259, 6.358], [0.758, -0.124, 11.244], [10.131, 0.107, 7.579], [10.202, 5.732, 6.653], [6.54, 8.107, 14.032], [7.892, 6.78, 5.94], [8.597, 5.654, 6.884], [3.987, 2.076, 7.167], [8.492, 9.428, 5.702], [9.468, 5.741, 10.639], [1.932, 5.117, 11.919], [3.949, 6.448, 9.619], [8.722, 4.346, 12.88], [5.31, 1.259, 6.798], [0.48, 10.253, 5.143], [3.384, 2.018, 9.822], [3.064, 2.584, 8.365], [1.199, -0.023, 9.703], [5.79, 7.068, 11.688], [2.675, 5.5, 9.0], [4.646, 7.578, 10.544], [9.432, 5.638, 12.238], [8.864, 7.884, 18.983], [6.129, 1.989, 10.116], [1.912, 8.812, 21.878], [6.988, 2.085, 19.594], [7.065, 3.428, 18.07], [3.646, -0.304, 20.099], [8.91, 8.812, 21.876], [5.262, 6.036, 19.362], [2.067, 5.912, 19.583], [3.662, 8.486, 23.69], [3.62, 7.076, 18.766], [7.539, 3.911, 15.949], [8.898, 2.532, 17.994], [1.907, 0.839, 21.676], [1.987, 0.962, 19.604], [0.144, -0.348, 20.067], [1.04, 7.209, 18.487], [5.411, 3.56, 21.876], [7.082, 10.031, 20.038], [8.912, 3.564, 21.879], [3.9, 6.759, 14.086], [5.526, -0.398, 17.911], [3.66, 0.793, 23.63], [0.16, 6.045, 23.641], [3.662, 9.925, 22.16], [7.261, 8.978, 16.141], [7.161, 6.044, 23.636], [1.912, 3.564, 21.874], [6.328, 3.089, 12.786], [3.734, 4.859, 20.102], [1.479, 0.189, 17.914], [5.27, 0.831, 19.476], [0.163, 3.234, 23.689], [5.372, 4.765, 17.894], [5.41, 7.339, 23.266], [0.16, 9.927, 22.16], [9.037, 1.182, 19.507], [7.159, 3.234, 23.691], [0.152, 5.028, 19.942], [0.16, 8.487, 23.689], [8.908, 0.84, 21.679], [3.102, 6.133, 12.397], [7.701, 9.902, 14.375], [1.474, 8.705, 16.326], [6.444, 7.216, 18.058], [7.298, 9.11, 18.271], [8.923, 6.047, 19.542], [8.91, 7.34, 23.267], [8.912, 6.091, 21.682], [3.662, 6.044, 23.638], [5.41, 2.088, 23.266], [5.408, 0.839, 21.68], [0.16, 0.794, 23.632], [2.501, 7.149, 16.89], [7.159, 8.485, 23.69], [2.165, 4.956, 17.81], [5.408, 6.087, 21.682], [1.654, 2.609, 16.686], [8.911, 2.088, 23.265], [1.91, 7.341, 23.27], [0.367, 2.222, 19.588], [7.185, 5.035, 19.915], [0.161, 4.679, 22.167], [5.412, 8.81, 21.874], [3.662, 4.677, 22.165], [7.161, 0.793, 23.637], [6.45, 6.968, 15.939], [7.161, 4.676, 22.164], [1.909, 6.091, 21.685], [1.911, 2.089, 23.262], [7.162, 9.927, 22.163], [3.66, 3.235, 23.69], [4.572, 2.234, 11.438], [1.533, 0.515, 15.839], [3.766, 8.815, 13.83], [5.721, 2.322, 17.136], [8.324, 6.394, 15.584], [3.675, 3.282, 17.3], [9.675, -0.182, 14.269], [6.326, 0.667, 14.732], [3.649, 2.048, 19.104], [3.555, 8.507, 11.251], [8.84, 5.09, 17.766], [4.85, 9.908, 15.799], [2.422, 6.051, 15.188], [5.832, 2.892, 14.955], [0.136, 9.063, 18.178], [3.488, 0.815, 15.689], [0.268, 3.63, 17.886], [1.749, 3.812, 14.719], [4.379, 7.711, 16.09], [3.86, 3.549, 15.19]]}, "run_times": ["melt and quench of 2 cells with the learned potential PET-MAD, 64 runs (164 atoms): 2,737 to 4,659 s each on 4 vCPUs (AMD EPYC, Intel Xeon).", "r²SCAN relaxation, 128 runs (164 atoms): 130 to 1,307 s each on 16 vCPUs (AMD EPYC, Intel Xeon).", "HSE06 single point, 4 runs (164 atoms): 473 to 563 s each on 16 vCPUs (AMD EPYC)."]}